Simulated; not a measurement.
{"formula": "Sr3LaTa3O12", "space_group": "R3m", "property": "Pockels effect", "method": {"name": "r²SCAN perturbation theory for χ⁽²⁾, the Raman tensors, the Born charges and the vibrations at Γ, in a clamped cell at 0 K and at low optical frequency", "program": "The DFT code, with our own scripts for combining those by Veithen, Gonze and Ghosez's formula", "known_error": "In our tests of χ⁽²⁾, from which the electrons' part follows, on 17 crystals with gaps over 1.5 eV in r²SCAN, a main entry was typically 15% from the one measured with infrared light and at worst 3 times it, in NaNO₂, and small entries were far rougher."}, "notes": ["The electrons' response keeps r²SCAN's own gap, which is about 3.8 eV on its k-mesh, though a mesh can miss the band edges. The electrons' part of r doesn't rest on the vibrations, and is given for its own best directions.", "The values leave out spin–orbit coupling.", "The remaining notes are on the crystal's structure and ground state.", "In a wide-gap oxide of Ti, V, Nb, Ta, Mo or W, the gap in r²SCAN is typically 0 to 15% below the measured edge of absorption, by our tests.", "With spin–orbit coupling a gap in r²SCAN is usually too narrow, so it needn't be nearer the real one than the gap without."], "values": {"largest_r_pm_per_V": null, "largest_n3r_pm_per_V": null, "largest_n3r_over_the_permittivity_along_the_field_pm_per_V": null, "largest_electrons_part_pm_per_V": 0.37, "refractive_indices_for_light_polarised": {"across c": 2.153, "along c": 2.094}}, "structure": {"cell": {"a": 5.638, "c": 27.169}, "sites": [["Sr", "3a", 0, 0, 0], ["Sr", "3a", 0, 0, 0.1495], ["Sr", "3a", 0, 0, 0.5722], ["La", "3a", 0, 0, 0.4277], ["Ta", "3a", 0, 0, 0.2852], ["Ta", "3a", 0, 0, 0.7091], ["Ta", "3a", 0, 0, 0.8616], ["O", "9b", 0.1628, 0.8372, 0.4951], ["O", "9b", 0.1663, 0.8337, 0.9103], ["O", "9b", 0.1666, 0.8334, 0.3261], ["O", "9b", 0.1693, 0.8307, 0.7418]], "relaxed_in": "r²SCAN", "starting_structure": "a calculated one from the Materials Project"}, "ground_state": {"method": "r²SCAN", "program": "dft", "energy_above_hull_meV_per_atom": 33, "magnetic_order": "none"}, "notes_on_the_results": {"notes": ["No r is given. A vibration at Γ is imaginary, at 168i cm⁻¹, so in r²SCAN the crystal would distort, unless zero-point motion or heat holds it. The ions' response is given only at a minimum. That vibration's kinetic energy is 100% O. Moving the atoms along the vibration at 168i cm⁻¹ would lower the space group to R3."]}, "run_times": {"this_property": ["r²SCAN DFPT Raman tensors and χ⁽²⁾ with their ground state (19 atoms, 3×3×3 k-mesh, 4×4×4 k-mesh for the density and further k-points of its own for the field's response): 2.5 min on 16 vCPUs (Intel Xeon).", "r²SCAN DFPT Γ-point phonons, permittivity and Born charges with their ground state (19 atoms, 32 k-points, further k-points of its own for the field's response): 2.3 min on 4 vCPUs (Intel Xeon Platinum 8488C).", "Together these used 49 vCPU-minutes."]}}